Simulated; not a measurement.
{"formula": "Sr4ZnIr3O12", "space_group": "P-1", "property": "Bader charges", "method": {"name": "r²SCAN, with Bader's analysis of the density", "program": "our DFT code", "known_error": "In our tests on over 100 crystals, our DFT code's and VASP's mean charges of an element differed by 0.01 e in the median, and by about 0.3 e at most, in perchlorates, where our DFT code's match a calculation with all the electrons."}, "notes": ["Sites are numbered by element in the order of the structure's list, and are given only where an element's atoms differ by 0.05 e or more.", "A Bader charge is not an oxidation state: in a salt it's usually smaller, and in an alloy it also counts how the atoms share the space.", "Our own script averages the atoms' charges, and gives any maximum of the density on a bond between two like atoms of a non-metal or metalloid to those atoms.", "Electrons between the atoms, as in an electride, count as an atom's unless the density has a maximum there.", "The values leave out spin–orbit coupling.", "The remaining notes are on the crystal's structure and ground state.", "Without a U, r²SCAN can turn an insulating oxide or halide with moments into a metal.", "The magnetic orders were compared without spin–orbit coupling, which is strong on Ir, and can change which is lowest.", "r²SCAN can give a metal moments that are too large, or that the real one lacks, and can choose the wrong order."], "structure": {"cell": {"a": 5.622, "b": 5.577, "c": 7.848, "alpha": 89.3, "beta": 89.86, "gamma": 89.95}, "sites": [["Sr", "2i", 0.0052, 0.5235, 0.7591], ["Sr", "2i", 0.5028, 0.0203, 0.7591], ["Zn", "1a", 0, 0, 0], ["Ir", "1b", 0, 0, 0.5], ["Ir", "1e", 0.5, 0.5, 0], ["Ir", "1h", 0.5, 0.5, 0.5], ["O", "2i", 0.0494, 0.0045, 0.2583], ["O", "2i", 0.1943, 0.3038, 0.525], ["O", "2i", 0.2426, 0.2716, 0.9748], ["O", "2i", 0.2737, 0.7593, 0.9718], ["O", "2i", 0.3024, 0.8057, 0.5294], ["O", "2i", 0.439, 0.508, 0.2486]], "relaxed_in": "r²SCAN", "starting_structure": "a calculated one from the Materials Project"}, "values": {"mean_charges_e": {"Sr": 1.64, "Zn": 1.44, "Ir": 1.91, "O": -1.14}, "charges_of_unlike_sites_e": {"Ir1": 1.95, "Ir2": 2.07, "Ir3": 1.71, "O1": -1.16, "O2": -1.11, "O3": -1.19, "O4": -1.18, "O5": -1.11, "O6": -1.1}, "mean_basin_volumes_Å3": {"Sr": 15.4, "Zn": 8.0, "Ir": 11.6, "O": 11.8}}, "ground_state": {"method": "r²SCAN", "program": "our DFT code", "energy_above_hull_meV_per_atom": 25, "magnetic_order": "ferromagnetic"}, "notes_on_the_results": {"notes": ["The remaining notes are on the crystal's structure and ground state.", "Spin–orbit coupling takes the ground state's density of states at the Fermi level from 0.15 to 0.36 per eV per atom."]}, "run_times": {"this_property": ["Our DFT code, r²SCAN single point with Bader charges (20 atoms, 392 k-points, spin-polarised): 2.0 min on 16 vCPUs (AMD EPYC)."]}}